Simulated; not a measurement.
{"series": "Wet etching by HF, with no further water molecules: Si(OH)₃ bound to another Si through O", "what_changes": "the group that leaves", "about": "These values are gathered from the members' own records, and the series may have further members that aren't given here. A pair of members is compared in the methods that have both. The methods disagree on it if two put it in opposite orders, each by more than any stated margin, and it's otherwise too close to tell if one is within that margin. Signs are counted likewise. A percentage is null where the mean size is within the margin. Agreement between methods doesn't show that they're right.", "quantities": [{"quantity": "the free-energy barrier at 25 °C, in kJ/mol, as the largest rise from the separate reactants, their complex or an intermediate", "methods_and_checks": ["Each cluster is a free molecule, whose name gives the bond that breaks after a dash, or as atoms 1 and 2 of its SMILES, and one step's rate isn't a film's etch rate. The functionals' values are def2-TZVPD single points by PySCF 2.15.1, in SMD water unless another continuum is named, on B3LYP-D4's structures, which a learned potential proposed, and with B3LYP-D4's vibrations. Any CCSD(T) is Psi4 1.11's DLPNO, with MP2's correction to the basis limit and ωB97M-V's solvation. The separate reactants are the cluster alone, and the etchant with its waters, each at 1 mol/L but for water, which is pure. Every method's barrier is along the path whose top is the lowest found by ωB97M-V, though it may start from a minimum beside that path, and every method's highest free energy is on that same path, which needn't be the lowest by the other methods. These calculations missed their check against measurements. ωB97M-V's barriers are 13 kJ/mol (17%) off on average for molecules in water, and order 49 of 53 clearly different pairs rightly, but its differences are about as far off as the measured ones are large. Against films' etch rates it's 27 kJ/mol (30%) off for Si, Ge and their compounds, and 44 (54%) too low for metals' oxides. It orders only 24 of 35 clear pairs of films rightly, and wrongly makes nitride faster than silica in dilute HF, and Ge slower than Si in H₂O₂."], "members": [{"member": "Si(OH)₃–OSiH₃", "note": "Associative.", "ωB97M-V": 96.0, "PBE0-D3(BJ)": 97.9, "r²SCAN-D4": 89.9, "LC-ωPBE-D3(BJ)": 97.9, "CCSD(T)": 107.4, "ωB97M-V in C-PCM": 101.2}, {"member": "Si(OH)₃–OSi(OH)₃", "note": "Associative.", "ωB97M-V": 93.6, "PBE0-D3(BJ)": 93.9, "r²SCAN-D4": 87.7, "LC-ωPBE-D3(BJ)": 99.5, "CCSD(T)": 102.6, "ωB97M-V in C-PCM": 100.0}], "agreement": {"margin": 4.0, "all methods": {"on_each_member's_sign": {"agree": 2, "disagree": 0}, "on_each_pair's_order": {"agree": 0, "disagree": 0, "too_close_to_tell": 1}}, "PBE0-D3(BJ) against ωB97M-V": {"on_each_member's_sign": {"agree": 2, "disagree": 0}, "on_each_pair's_order": {"agree": 0, "disagree": 0, "too_close_to_tell": 1}, "mean_difference": 1.1, "mean_absolute_difference_as_percent_of_the_mean_size": 1.2, "mean_absolute_difference_in_changes_between_members_as_percent_of_their_mean_size": null}, "r²SCAN-D4 against ωB97M-V": {"on_each_member's_sign": {"agree": 2, "disagree": 0}, "on_each_pair's_order": {"agree": 0, "disagree": 0, "too_close_to_tell": 1}, "mean_difference": -6.0, "mean_absolute_difference_as_percent_of_the_mean_size": 6.3, "mean_absolute_difference_in_changes_between_members_as_percent_of_their_mean_size": null}, "LC-ωPBE-D3(BJ) against ωB97M-V": {"on_each_member's_sign": {"agree": 2, "disagree": 0}, "on_each_pair's_order": {"agree": 0, "disagree": 0, "too_close_to_tell": 1}, "mean_difference": 3.9, "mean_absolute_difference_as_percent_of_the_mean_size": 4.1, "mean_absolute_difference_in_changes_between_members_as_percent_of_their_mean_size": null}, "CCSD(T) against ωB97M-V": {"on_each_member's_sign": {"agree": 2, "disagree": 0}, "on_each_pair's_order": {"agree": 0, "disagree": 0, "too_close_to_tell": 1}, "mean_difference": 10.2, "mean_absolute_difference_as_percent_of_the_mean_size": 10.8, "mean_absolute_difference_in_changes_between_members_as_percent_of_their_mean_size": null}, "ωB97M-V in C-PCM against ωB97M-V": {"on_each_member's_sign": {"agree": 2, "disagree": 0}, "on_each_pair's_order": {"agree": 0, "disagree": 0, "too_close_to_tell": 1}, "mean_difference": 5.8, "mean_absolute_difference_as_percent_of_the_mean_size": 6.1, "mean_absolute_difference_in_changes_between_members_as_percent_of_their_mean_size": null}}}, {"quantity": "the path's highest free energy above the separate reactants at 25 °C, in kJ/mol", "methods_and_checks": ["Each cluster is a free molecule, whose name gives the bond that breaks after a dash, or as atoms 1 and 2 of its SMILES, and one step's rate isn't a film's etch rate. The functionals' values are def2-TZVPD single points by PySCF 2.15.1, in SMD water unless another continuum is named, on B3LYP-D4's structures, which a learned potential proposed, and with B3LYP-D4's vibrations. Any CCSD(T) is Psi4 1.11's DLPNO, with MP2's correction to the basis limit and ωB97M-V's solvation. The separate reactants are the cluster alone, and the etchant with its waters, each at 1 mol/L but for water, which is pure. Every method's barrier is along the path whose top is the lowest found by ωB97M-V, though it may start from a minimum beside that path, and every method's highest free energy is on that same path, which needn't be the lowest by the other methods. These calculations missed their check against measurements. ωB97M-V's barriers are 13 kJ/mol (17%) off on average for molecules in water, and order 49 of 53 clearly different pairs rightly, but its differences are about as far off as the measured ones are large. Against films' etch rates it's 27 kJ/mol (30%) off for Si, Ge and their compounds, and 44 (54%) too low for metals' oxides. It orders only 24 of 35 clear pairs of films rightly, and wrongly makes nitride faster than silica in dilute HF, and Ge slower than Si in H₂O₂."], "members": [{"member": "Si(OH)₃–OSiH₃", "ωB97M-V": 96.0, "PBE0-D3(BJ)": 97.9, "r²SCAN-D4": 89.9, "LC-ωPBE-D3(BJ)": 97.9, "CCSD(T)": 107.4, "ωB97M-V in C-PCM": 101.2}, {"member": "Si(OH)₃–OSi(OH)₃", "ωB97M-V": 93.6, "PBE0-D3(BJ)": 93.4, "r²SCAN-D4": 85.1, "LC-ωPBE-D3(BJ)": 99.5, "CCSD(T)": 102.6, "ωB97M-V in C-PCM": 100.0}], "agreement": {"margin": 4.0, "all methods": {"on_each_member's_sign": {"agree": 2, "disagree": 0}, "on_each_pair's_order": {"agree": 0, "disagree": 0, "too_close_to_tell": 1}}, "PBE0-D3(BJ) against ωB97M-V": {"on_each_member's_sign": {"agree": 2, "disagree": 0}, "on_each_pair's_order": {"agree": 0, "disagree": 0, "too_close_to_tell": 1}, "mean_difference": 0.85, "mean_absolute_difference_as_percent_of_the_mean_size": 1.1, "mean_absolute_difference_in_changes_between_members_as_percent_of_their_mean_size": null}, "r²SCAN-D4 against ωB97M-V": {"on_each_member's_sign": {"agree": 2, "disagree": 0}, "on_each_pair's_order": {"agree": 0, "disagree": 0, "too_close_to_tell": 1}, "mean_difference": -7.3, "mean_absolute_difference_as_percent_of_the_mean_size": 7.7, "mean_absolute_difference_in_changes_between_members_as_percent_of_their_mean_size": null}, "LC-ωPBE-D3(BJ) against ωB97M-V": {"on_each_member's_sign": {"agree": 2, "disagree": 0}, "on_each_pair's_order": {"agree": 0, "disagree": 0, "too_close_to_tell": 1}, "mean_difference": 3.9, "mean_absolute_difference_as_percent_of_the_mean_size": 4.1, "mean_absolute_difference_in_changes_between_members_as_percent_of_their_mean_size": null}, "CCSD(T) against ωB97M-V": {"on_each_member's_sign": {"agree": 2, "disagree": 0}, "on_each_pair's_order": {"agree": 0, "disagree": 0, "too_close_to_tell": 1}, "mean_difference": 10.2, "mean_absolute_difference_as_percent_of_the_mean_size": 10.8, "mean_absolute_difference_in_changes_between_members_as_percent_of_their_mean_size": null}, "ωB97M-V in C-PCM against ωB97M-V": {"on_each_member's_sign": {"agree": 2, "disagree": 0}, "on_each_pair's_order": {"agree": 0, "disagree": 0, "too_close_to_tell": 1}, "mean_difference": 5.8, "mean_absolute_difference_as_percent_of_the_mean_size": 6.1, "mean_absolute_difference_in_changes_between_members_as_percent_of_their_mean_size": null}}}, {"quantity": "the free energy of the whole reaction with the neutral reagent, between separate molecules with no explicit water at 25 °C, in kJ/mol", "methods_and_checks": ["Each cluster is a free molecule, whose name gives the bond that breaks after a dash, or as atoms 1 and 2 of its SMILES, and one step's rate isn't a film's etch rate. The functionals' values are def2-TZVPD single points by PySCF 2.15.1, in SMD water unless another continuum is named, on B3LYP-D4's structures, which a learned potential proposed, and with B3LYP-D4's vibrations. Any CCSD(T) is Psi4 1.11's DLPNO, with MP2's correction to the basis limit and ωB97M-V's solvation. The separate reactants are the cluster alone, and the etchant with its waters, each at 1 mol/L but for water, which is pure.", "Against eight measured equilibria, ωB97M-V's net reactions are 28 kJ/mol (109%) too favourable for the four in which HF replaces a borate's OH, and 6 (47%) off on average for the rest.", "Against the NBS tables (Wagman et al., J. Phys. Chem. Ref. Data 11, Suppl. 2, 1982), ωB97M-V in SMD hydrates a lone HF 14 kJ/mol (43%) too weakly, and a water 4 kJ/mol (16%) too strongly, which by itself makes the side with HF too high."], "members": [{"member": "Si(OH)₃–OSiH₃", "ωB97M-V": -29.5, "PBE0-D3(BJ)": -27.8, "r²SCAN-D4": -32.4, "LC-ωPBE-D3(BJ)": -26.5, "CCSD(T)": -28.0, "ωB97M-V in C-PCM": -26.4}, {"member": "Si(OH)₃–OSi(OH)₃", "ωB97M-V": -34.1, "PBE0-D3(BJ)": -32.7, "r²SCAN-D4": -37.0, "LC-ωPBE-D3(BJ)": -31.2, "CCSD(T)": -33.4, "ωB97M-V in C-PCM": -30.8}], "agreement": {"margin": 4.0, "all methods": {"on_each_member's_sign": {"agree": 2, "disagree": 0}, "on_each_pair's_order": {"agree": 1, "disagree": 0}}, "PBE0-D3(BJ) against ωB97M-V": {"on_each_member's_sign": {"agree": 2, "disagree": 0}, "on_each_pair's_order": {"agree": 1, "disagree": 0}, "mean_difference": 1.55, "mean_absolute_difference_as_percent_of_the_mean_size": 4.9, "mean_absolute_difference_in_changes_between_members_as_percent_of_their_mean_size": 6.5}, "r²SCAN-D4 against ωB97M-V": {"on_each_member's_sign": {"agree": 2, "disagree": 0}, "on_each_pair's_order": {"agree": 1, "disagree": 0}, "mean_difference": -2.9, "mean_absolute_difference_as_percent_of_the_mean_size": 9.1, "mean_absolute_difference_in_changes_between_members_as_percent_of_their_mean_size": 0.0}, "LC-ωPBE-D3(BJ) against ωB97M-V": {"on_each_member's_sign": {"agree": 2, "disagree": 0}, "on_each_pair's_order": {"agree": 1, "disagree": 0}, "mean_difference": 2.95, "mean_absolute_difference_as_percent_of_the_mean_size": 9.3, "mean_absolute_difference_in_changes_between_members_as_percent_of_their_mean_size": 2.2}, "CCSD(T) against ωB97M-V": {"on_each_member's_sign": {"agree": 2, "disagree": 0}, "on_each_pair's_order": {"agree": 1, "disagree": 0}, "mean_difference": 1.1, "mean_absolute_difference_as_percent_of_the_mean_size": 3.5, "mean_absolute_difference_in_changes_between_members_as_percent_of_their_mean_size": 17.4}, "ωB97M-V in C-PCM against ωB97M-V": {"on_each_member's_sign": {"agree": 2, "disagree": 0}, "on_each_pair's_order": {"agree": 1, "disagree": 0}, "mean_difference": 3.2, "mean_absolute_difference_as_percent_of_the_mean_size": 10.1, "mean_absolute_difference_in_changes_between_members_as_percent_of_their_mean_size": 4.3}}}]}